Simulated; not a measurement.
{"formula": "BaYb2Se4", "space_group": "Pnma", "property": "electric field gradients and quadrupole couplings", "method": {"name": "r²SCAN+rVV10", "program": "dft", "known_error": "In our tests on 74 crystals, none a known magnet or with a U, 83 quadrupole couplings lay typically 10% from the measured ones, but small ones can be far off, and in four salts with nearly degenerate d orbitals Fe's Mössbauer splittings were mostly 1.6 to 3 times too large."}, "notes": ["The gradients are for atoms at rest. Vzz is the tensor's principal value of largest size. A coupling is the size of eQVzz/h, for the isotope's tabulated quadrupole moment Q (Stone, IAEA, INDC(NDS)-0833, 2021). A site's number counts its element's sites in the structure's order.", "Spin–orbit coupling is left out, which can move the gradients at and beside Yb. In our tests it moved some heavy elements' by next to nothing, and Bi's in Bi₂Se₃ by over half.", "The gradients are those of the magnetic state, whose order, uneven filling of the orbitals or slight distortion can give a site a gradient or an asymmetry that the structure's symmetry forbids. Where it makes a site's atoms differ, the largest is given. An NQR line leaves out the hyperfine field of that order, which would split it.", "The remaining notes are on the crystal's structure and ground state.", "r²SCAN binds trivalent Yb too weakly, by about 0.6 eV for each Yb atom beyond its usual error, and divalent YbCl₂ by 0.4, in our tests against measurement. It also puts Yb's filled 4f levels too high, which narrows the gap of a compound of divalent Yb or closes it.", "r²SCAN+rVV10 can give a metal moments that are too large, or that the real one lacks, and can choose the wrong order."], "caution": "Some of these results are doubtful; see the notes after them.", "values": {"sites": {"Ba": {"Vzz_1e21_V_per_m2": 2.65, "asymmetry": 0.78, "Vzz_axis": "along b", "isotope": "137Ba", "quadrupole_coupling_size_MHz": 15.1, "highest_NQR_line_MHz": 8.28}, "Yb1": {"Vzz_1e21_V_per_m2": null}, "Yb2": {"Vzz_1e21_V_per_m2": null}, "Se1": {"Vzz_1e21_V_per_m2": 2.37, "asymmetry": 0.17}, "Se2": {"Vzz_1e21_V_per_m2": 3.64, "asymmetry": 0.36}, "Se3": {"Vzz_1e21_V_per_m2": 3.74, "asymmetry": 0.56}, "Se4": {"Vzz_1e21_V_per_m2": -4.45, "asymmetry": 0.69}}}, "structure": {"cell": {"a": 12.506, "b": 4.178, "c": 15.019}, "sites": [["Ba", "4c", 0.2404, 0.25, 0.165], ["Yb", "4c", 0.0815, 0.25, 0.9001], ["Yb", "4c", 0.0644, 0.25, 0.3909], ["Se", "4c", 0.0848, 0.25, 0.5768], ["Se", "4c", 0.3749, 0.25, 0.5238], ["Se", "4c", 0.2945, 0.25, 0.8354], ["Se", "4c", 0.4752, 0.25, 0.2838]], "relaxed_in": "r²SCAN+rVV10", "starting_structure": "a calculated one from the Materials Project"}, "ground_state": {"method": "r²SCAN+rVV10", "program": "dft", "energy_above_hull_meV_per_atom": 5, "magnetic_order": "antiferromagnetic", "kind_of_order_is_decided_in_this_method": false}, "notes_on_the_results": {"notes": ["In 10²¹ V/m², Vzz comes out as +3.96 (asymmetry 0.25) at Yb1 and +2.4 (asymmetry 0.03) at Yb2. That isn't given as a value, since the f shell may be partly filled, and this calculation can't be relied on for which of its orbitals are filled.", "At Se1, Se2, Se3 and Se4, a coarser mesh of k-points may change the gradient by up to a quarter, or by 0.04 × 10²¹ V/m² where it is small.", "The remaining notes are on the crystal's structure and ground state.", "The crystal's relaxation moved far from the starting structure.", "The magnetic order is undecided, since the lowest states are too close to rank with confidence.", "With an open 4f shell on Yb, the crystal may really have a gap: in our tests r²SCAN left none in NaYbS₂, to which HSE06 gave 2.2 eV."]}, "run_times": {"this_property": ["r²SCAN+rVV10 single point with electric field gradients, with its SCF unconverged, 4 runs (28 atoms, spin-polarised): from 14 min to 63 min (both of those: 84 k-points) on 16 vCPUs, summing to 2.1 h.", "r²SCAN+rVV10 single point with electric field gradients, 3 runs (28 atoms, spin-polarised): from 30 min to 98 min (both of those: 84 k-points) on 32 vCPUs (Intel Xeon), summing to 2.9 h.", "Together these used 125 vCPU-hours."]}}